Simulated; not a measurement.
{"material": "amorphous SiO₂/largely crystalline HfO₂ with an oxide layer of 75% Tc and 25% Nb", "family": "dipole layers between amorphous silica and largely crystalline hafnia", "design": {"dopant": "Nb", "codopant": "Tc", "share": 75}, "added_cations_1e14_per_cm2": {"Nb": 1.81, "Tc": 5.44}, "method": "Learned potentials made this structure. NEP89 quenched the two films, and PET-MAD relaxed them, and then, with every mass set to 25 u, melted the middle of the stack at 5000 K, held it at 3200 K for 4.5 ps, cooled it to 1400 K in 9 ps and then to 100 K, and relaxed it. r²SCAN at 500 eV (PAW, Γ point, dipole correction) then relaxed it for up to 12 steps, towards 0.12 eV/Å. Atoms tagged 0 stayed where the potentials put them, and those tagged 2 moved as one body. The undoped stacks' and crystalline oxides' values were calculated beforehand in the DFT code, with the same PAW files. A threshold shift is the vacuum step of a blank, which is the same stack with a layer of HfO₂, less this stack's. In trials with Tc alone, no chain of bonds joined the silica to the hafnia in 8 of 11 cells. The shift of such a cell is that of two separate faces with the oxide between them, and not of a bonded gate stack.", "check_against_measurements": "This method missed its check: for six elements, differences between mean shifts were 0.32 V off, where 0.25 was allowed and predicting no change gives 0.44. That supports a large change's direction, and not its size. The other quantities are unchecked. No measured shift was compared for Nb. No measured shift was compared for Tc.", "limits": "There is no silicon channel, gate metal or fixed charge, and the layer was put at the interface by hand. The potentials have no explicit long-range electrostatics. PET-MAD's energies favour large dipoles more than r²SCAN's do, so it probably exaggerates differences between layers. The slab's free faces can set its gap. The melt's height is fixed by an assumed volume for each oxide, which the added thickness mostly repeats.", "note": "This is one small glass. Its step scatters from glass to glass by 0.6 to 1.2 V, depending on the layer, so only the mean of many is a prediction. A state's shares are as the DFT code divides it among the atoms, and another division would give other shares.", "zero_of_the_shifts": "The blank only adds HfO₂ to HfO₂, which should shift nothing, yet its vacuum step lies 0.26 ± 0.05 V from that of the stack with no layer, for an unknown cause. So the zero of these shifts is unsure by about that much, and those from the blank were mostly more negative than the measured ones.", "r2SCAN": {"vacuum_step_hafnia_less_silica_eV": -1.801, "slab_gap_eV": 1.579, "highest_filled_state_shares": {"Si": 0.0, "O": 0.98, "Hf": 0.0, "Tc": 0.02, "Nb": 0.0}, "lowest_empty_state_shares": {"Si": 0.0, "O": 0.49, "Hf": 0.02, "Tc": 0.49, "Nb": 0.0}, "threshold_shift_V": 0.017, "largest_force_left_eV_per_angstrom": 0.087, "dopants": {"Nb": {"effective_coordination_number": 3.54, "oxygen_bond_angstrom": 1.853, "share_of_its_oxygens_on_Si": 0.62, "share_of_its_oxygens_on_Hf": 0.0}, "Tc": {"effective_coordination_number": 3.81, "oxygen_bond_angstrom": 1.714, "share_of_its_oxygens_on_Si": 0.04, "share_of_its_oxygens_on_Hf": 0.33}}, "Si_O_Si_bridges": 45, "oxygens_on_one_Si": 6, "O_O_bonds": 0}, "structure_from_the_learned_potentials": {"cell_angstrom": [10.5, 10.5, 32.0], "elements": "Si Si Si O O Si O Si O O O O O Si O Si O Si O O O Si O O Si O O O O O Si Si Si O Si Si O Si O O O O Si O Si O O O O O Si Si O O O Si Si O O O Si O O Si O O O O O O O O O O Hf O Hf Hf Hf O O Hf O O O O O O Hf Hf O Hf Hf O O Hf Hf O O Hf Hf Hf O O O Hf O Hf O Hf Hf O O O O O Hf O O Hf O O O O O O O O O O Hf O O O O O Hf O O Hf O O O Hf O O O O O Tc Tc O O O Tc O O O O O Tc O O O O O O Nb Tc O Tc O O O O Nb O O", "tags": "0111111110000101010111011111001000110011111001111100000000010000100101112111222211211221122121221212212121112212111211221111212112112221212222211111111111111111111111111111111111", "positions_angstrom": [[6.223, 4.49, 6.625], [5.895, 4.15, 9.729], [8.499, 2.733, 10.775], [3.661, 3.131, 12.634], [6.668, 8.132, 13.843], [1.839, 5.913, 10.102], [1.141, 4.91, 9.091], [0.65, 2.469, 12.273], [0.79, 7.017, 10.75], [4.187, 0.811, 5.974], [7.568, 8.087, 6.076], [6.368, 3.982, 8.153], [7.666, 4.291, 5.877], [4.025, 6.339, 13.806], [9.73, 7.758, 7.557], [2.695, 3.593, 13.866], [4.166, 2.169, 8.168], [5.155, 9.782, 11.184], [9.373, 4.705, 7.811], [6.447, 0.202, 14.813], [4.445, 9.576, 12.652], [2.968, 8.755, 12.633], [4.89, 8.663, 6.429], [2.168, 9.247, 13.924], [6.812, 6.845, 12.866], [5.556, 5.731, 9.845], [7.008, 7.216, 11.279], [6.744, 10.066, 10.919], [3.679, 10.112, 8.268], [10.27, 10.38, 7.285], [7.424, 0.064, 9.497], [9.988, 9.17, 8.298], [6.169, 7.696, 6.885], [6.127, 0.39, 8.45], [5.99, 7.276, 9.984], [3.165, 3.486, 11.14], [9.416, 6.224, 5.527], [9.2, 7.764, 6.022], [9.553, 3.74, 10.12], [1.715, 2.644, 10.972], [3.174, 7.16, 12.679], [9.506, 2.38, 12.05], [1.709, 8.221, 10.06], [8.571, 9.499, 8.976], [10.389, 3.931, 8.824], [4.864, 8.36, 10.451], [8.243, 1.415, 9.875], [7.071, 3.557, 10.744], [2.718, 7.107, 9.373], [3.897, 0.085, 15.498], [9.216, 4.729, 6.181], [3.746, 9.859, 6.648], [6.428, 7.874, 8.508], [5.076, 3.48, 6.019], [2.205, 9.547, 6.107], [0.645, 10.102, 5.951], [0.906, 2.618, 6.282], [0.977, 9.071, 8.919], [0.717, 1.18, 5.479], [4.511, 3.412, 10.222], [3.995, 2.358, 6.548], [5.842, 6.102, 6.586], [2.51, 2.918, 6.156], [4.596, 0.791, 8.931], [4.433, 0.602, 10.523], [0.59, 2.769, 7.902], [10.373, 3.712, 5.605], [2.275, 9.179, 11.228], [10.183, 8.895, 5.256], [5.462, 5.946, 13.118], [2.778, 2.345, 14.911], [2.724, 5.042, 11.111], [9.799, 4.699, 24.922], [3.568, 2.516, 17.306], [0.971, 10.038, 21.518], [9.839, 3.657, 21.054], [1.05, 0.564, 25.215], [6.299, 8.472, 26.312], [2.795, 3.226, 26.314], [6.299, 9.946, 24.922], [5.662, 0.962, 17.461], [2.894, 2.205, 22.629], [6.299, 1.974, 24.729], [1.099, 8.609, 22.916], [5.01, 4.932, 19.134], [4.547, 1.929, 26.687], [1.049, 1.934, 26.687], [4.496, 0.968, 23.134], [9.83, 2.313, 22.642], [9.799, 3.228, 26.314], [2.8, 9.949, 24.928], [6.293, 2.048, 22.599], [6.296, 3.225, 26.313], [8.028, 3.368, 22.872], [1.049, 7.182, 26.687], [9.802, 8.477, 26.316], [8.11, 4.797, 21.415], [2.799, 1.976, 24.728], [7.759, 8.533, 22.277], [4.549, 0.562, 25.214], [4.547, 5.811, 25.207], [9.726, 7.47, 22.567], [6.302, 7.223, 24.725], [2.896, 6.167, 21.083], [8.045, 1.93, 26.685], [1.02, 4.818, 21.368], [7.812, 5.468, 19.178], [8.253, 10.243, 21.194], [8.05, 7.179, 26.681], [1.048, 5.816, 25.211], [6.169, 7.38, 22.662], [1.045, 4.376, 26.74], [9.867, 8.9, 21.053], [2.754, 3.637, 21.007], [8.001, 0.363, 19.321], [4.548, 4.37, 26.735], [6.546, 1.622, 19.35], [1.04, 6.067, 23.003], [9.805, 1.978, 24.73], [2.8, 8.475, 26.314], [6.345, 5.683, 16.8], [8.554, 2.032, 15.417], [6.315, 0.644, 21.141], [2.164, 8.547, 20.548], [8.047, 4.372, 26.736], [8.091, 6.095, 23.1], [9.801, 9.949, 24.927], [8.106, 0.812, 23.023], [2.428, 0.968, 20.908], [6.298, 4.696, 24.922], [2.852, 7.498, 22.617], [1.157, 0.817, 23.109], [4.55, 7.177, 26.68], [2.798, 7.226, 24.727], [9.81, 7.228, 24.728], [0.367, 6.444, 14.292], [8.048, 5.811, 25.209], [4.552, 8.477, 22.378], [2.796, 4.698, 24.925], [8.049, 0.561, 25.214], [4.551, 9.619, 26.739], [8.048, 9.621, 26.739], [1.051, 9.624, 26.744], [4.455, 4.866, 21.274], [1.147, 3.666, 13.297], [8.794, 7.334, 15.834], [4.481, 2.083, 19.572], [4.435, 6.002, 23.093], [6.896, 3.196, 17.883], [4.591, 1.629, 16.253], [1.984, 7.348, 19.147], [3.46, 7.125, 18.388], [9.955, 0.908, 21.192], [9.279, 4.669, 15.648], [2.787, 1.653, 19.222], [2.681, 0.215, 18.361], [0.788, 0.406, 15.921], [8.571, 10.068, 16.628], [8.142, 6.023, 13.334], [4.705, 3.384, 22.589], [9.3, 6.118, 14.8], [9.743, 6.111, 21.157], [1.159, 5.815, 19.314], [6.266, 5.916, 21.272], [9.155, 10.242, 13.943], [1.491, 2.641, 18.829], [3.237, 5.033, 14.367], [1.904, 0.507, 14.644], [6.51, 4.856, 18.238], [1.1, 3.356, 22.863], [8.243, 0.389, 15.207], [6.024, 8.658, 16.72], [5.44, 2.731, 15.349], [6.78, 3.201, 20.668], [1.051, 1.11, 13.05], [5.474, 8.95, 15.145], [4.262, 7.432, 14.979], [1.048, 8.201, 18.063]]}, "structure_after_r2SCAN": {"cell_angstrom": [10.5, 10.5, 32.0], "elements": "Si Si Si O O Si O Si O O O O O Si O Si O Si O O O Si O O Si O O O O O Si Si Si O Si Si O Si O O O O Si O Si O O O O O Si Si O O O Si Si O O O Si O O Si O O O O O O O O O O Hf O Hf Hf Hf O O Hf O O O O O O Hf Hf O Hf Hf O O Hf Hf O O Hf Hf Hf O O O Hf O Hf O Hf Hf O O O O O Hf O O Hf O O O O O O O O O O Hf O O O O O Hf O O Hf O O O Hf O O O O O Tc Tc O O O Tc O O O O O Tc O O O O O O Nb Tc O Tc O O O O Nb O O", "tags": "0111111110000101010111011111001000110011111001111100000000010000100101112111222211211221122121221212212121112212111211221111212112112221212222211111111111111111111111111111111111", "positions_angstrom": [[6.223, 4.49, 6.625], [5.907, 4.154, 9.732], [8.518, 2.742, 10.788], [3.7, 3.222, 12.662], [6.742, 8.257, 13.756], [1.84, 5.932, 10.1], [1.136, 4.919, 9.1], [0.675, 2.537, 12.336], [0.797, 7.034, 10.76], [4.187, 0.811, 5.974], [7.568, 8.087, 6.076], [6.368, 3.982, 8.153], [7.666, 4.291, 5.877], [4.097, 6.434, 13.828], [9.73, 7.758, 7.557], [2.742, 3.698, 13.895], [4.166, 2.169, 8.168], [5.189, 9.797, 11.179], [9.373, 4.705, 7.811], [6.558, 0.356, 14.759], [4.491, 9.627, 12.656], [3.003, 8.824, 12.656], [4.89, 8.663, 6.429], [2.279, 9.367, 13.972], [6.872, 6.923, 12.844], [5.578, 5.735, 9.866], [7.073, 7.237, 11.25], [6.77, 10.089, 10.918], [3.679, 10.112, 8.268], [10.27, 10.38, 7.285], [7.438, 0.08, 9.491], [9.988, 9.17, 8.298], [6.169, 7.696, 6.885], [6.127, 0.39, 8.45], [6.017, 7.278, 9.985], [3.186, 3.529, 11.163], [9.416, 6.224, 5.527], [9.2, 7.764, 6.022], [9.559, 3.747, 10.119], [1.741, 2.675, 11.033], [3.211, 7.232, 12.717], [9.536, 2.42, 12.064], [1.711, 8.242, 10.079], [8.571, 9.499, 8.976], [10.389, 3.931, 8.824], [4.898, 8.362, 10.478], [8.268, 1.423, 9.883], [7.084, 3.554, 10.744], [2.722, 7.134, 9.384], [4.046, 0.257, 15.589], [9.216, 4.729, 6.181], [3.746, 9.859, 6.648], [6.428, 7.874, 8.508], [5.076, 3.48, 6.019], [2.205, 9.547, 6.107], [0.645, 10.102, 5.951], [0.906, 2.618, 6.282], [0.977, 9.071, 8.919], [0.717, 1.18, 5.479], [4.519, 3.423, 10.228], [3.995, 2.358, 6.548], [5.842, 6.102, 6.586], [2.51, 2.918, 6.156], [4.596, 0.791, 8.931], [4.445, 0.605, 10.521], [0.59, 2.769, 7.902], [10.373, 3.712, 5.605], [2.281, 9.203, 11.251], [10.183, 8.895, 5.256], [5.522, 6.035, 13.12], [2.863, 2.472, 14.961], [2.74, 5.082, 11.111], [9.918, 5.118, 25.153], [3.684, 2.694, 17.338], [1.082, 10.424, 21.766], [9.965, 4.044, 21.289], [1.17, 0.983, 25.446], [6.418, 8.892, 26.543], [2.914, 3.645, 26.545], [6.418, 10.365, 25.154], [5.824, 1.214, 17.575], [3.014, 2.624, 22.86], [6.418, 2.393, 24.96], [1.221, 9.025, 23.175], [5.151, 5.282, 19.356], [4.666, 2.348, 26.918], [1.168, 2.353, 26.918], [4.609, 1.384, 23.347], [9.948, 2.71, 22.871], [9.918, 3.647, 26.545], [2.92, 10.368, 25.159], [6.411, 2.432, 22.8], [6.415, 3.644, 26.545], [8.135, 3.764, 23.092], [1.168, 7.601, 26.919], [9.921, 8.896, 26.547], [8.227, 5.177, 21.634], [2.918, 2.396, 24.96], [7.863, 8.925, 22.493], [4.668, 0.982, 25.445], [4.666, 6.23, 25.438], [9.84, 7.858, 22.806], [6.421, 7.642, 24.956], [3.012, 6.579, 21.309], [8.164, 2.349, 26.916], [1.135, 5.217, 21.609], [7.97, 5.773, 19.425], [8.369, 10.628, 21.419], [8.169, 7.599, 26.912], [1.167, 6.235, 25.442], [6.289, 7.764, 22.892], [1.164, 4.796, 26.972], [9.986, 9.292, 21.313], [2.877, 4.028, 21.234], [8.153, 0.734, 19.532], [4.667, 4.79, 26.966], [6.686, 1.953, 19.516], [1.164, 6.482, 23.233], [9.924, 2.398, 24.961], [2.919, 8.894, 26.545], [6.544, 6.051, 17.067], [8.702, 2.244, 14.959], [6.422, 1.026, 21.33], [2.278, 8.943, 20.798], [8.166, 4.791, 26.967], [8.201, 6.498, 23.329], [9.92, 10.368, 25.158], [8.214, 1.208, 23.243], [2.549, 1.362, 21.124], [6.417, 5.115, 25.153], [2.974, 7.908, 22.852], [1.287, 1.235, 23.334], [4.67, 7.597, 26.912], [2.917, 7.645, 24.958], [9.929, 7.647, 24.959], [0.466, 6.703, 14.022], [8.167, 6.23, 25.44], [4.676, 8.874, 22.622], [2.915, 5.118, 25.156], [8.168, 0.98, 25.445], [4.67, 10.038, 26.97], [8.167, 10.04, 26.971], [1.17, 10.044, 26.975], [4.568, 5.282, 21.484], [1.19, 3.761, 13.329], [8.996, 7.626, 15.678], [4.582, 2.444, 19.66], [4.554, 6.403, 23.317], [7.0, 3.528, 18.06], [4.738, 1.798, 16.338], [2.106, 7.728, 19.394], [3.591, 7.518, 18.653], [10.072, 1.296, 21.432], [9.585, 4.972, 15.64], [2.903, 1.971, 19.427], [2.745, 0.537, 18.581], [0.95, 0.488, 16.034], [8.642, 10.589, 16.668], [8.195, 6.1, 13.354], [4.848, 3.785, 22.772], [9.467, 6.355, 14.694], [9.858, 6.501, 21.4], [1.288, 6.191, 19.567], [6.389, 6.298, 21.493], [9.249, 10.188, 13.997], [1.702, 3.037, 18.965], [3.305, 5.133, 14.397], [2.014, 0.624, 14.719], [6.66, 5.185, 18.478], [1.218, 3.768, 23.1], [8.348, 0.6, 15.097], [6.193, 8.828, 16.625], [5.57, 2.882, 15.391], [6.927, 3.537, 20.85], [1.071, 1.213, 13.171], [5.572, 9.087, 15.073], [4.39, 7.539, 14.98], [1.167, 8.584, 18.318]]}, "run_times": ["melt and quench of 2 cells with the learned potential PET-MAD, 64 runs (178 atoms): 2,289 to 5,426 s each on 4 vCPUs (AMD EPYC, Intel Xeon).", "r²SCAN relaxation, 127 runs (178 atoms): 216 to 880 s each on 16 vCPUs (AMD EPYC, Intel Xeon).", "HSE06 single point, 4 runs (178 atoms): 954 to 1,669 s each on 16 vCPUs (AMD EPYC, Intel Xeon)."]}